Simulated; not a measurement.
{"formula": "ScCmO3", "space_group": "Pnma", "property": "band gap", "method": {"name": "HSE06, without phonons or spin–orbit coupling, but for the values that name the coupling", "program": "dft", "known_error": "We have no test on such magnets, and in our tests on four magnetic dioxides of actinides HSE06 missed the measured gap by 0.3 eV on average."}, "notes": ["HSE06's band edges were sought on its k-mesh, at points where the ground state's bands lie at or near their edges, and where its own levels pointed to a narrower gap. So a place that symmetry doesn't fix is usually taken from those bands, and is only rough.", "That is with the moments along c, and is only an estimate, since a magnet's band edges may be other states in the two methods.", "Coordinates of k are in the reciprocal axes of the conventional cell.", "The remaining notes are on the crystal's structure and ground state.", "Nearly all the compounds of Cm from which the hull is built are copies of like elements' compounds, so a missing competing phase is likelier than usual.", "r²SCAN can choose the wrong magnetic order, or give one to a crystal that really has none."], "structure": {"cell": {"a": 5.784, "b": 8.006, "c": 5.545}, "sites": [["Sc", "4a", 0, 0, 0], ["Cm", "4c", 0.0568, 0.25, 0.4832], ["O", "4c", 0.457, 0.25, 0.6143], ["O", "8d", 0.1982, 0.56, 0.6965]], "relaxed_in": "r²SCAN", "starting_structure": "a guess, made by putting other elements into another crystal's structure, with its cell estimated from like compounds, by learned potentials and a fit to DFT's volumes"}, "values": {"band_gap_eV": 5.72, "gap_type": "indirect", "valence_top_at": "zone-boundary point k = (0, 0.5, 0.5)", "conduction_bottom_at": "Γ", "least_direct_gap_eV": 5.8, "least_direct_gap_at": "near k = (0, 0.1, 0)", "band_gap_with_spin_orbit_eV": 5.2}, "ground_state": {"method": "r²SCAN", "program": "dft", "energy_above_hull_meV_per_atom": 0, "band_gap_eV": 3.95, "band_gap_with_spin_orbit_eV": 3.43, "magnetic_order": "antiferromagnetic"}, "notes_on_the_results": {"notes": ["The gap with spin–orbit coupling is HSE06's, less the 0.52 eV that the coupling takes from the gap in r²SCAN on this structure."]}, "run_times": {"this_property": ["HSE06 single point with band energies (20 atoms, 24 k-points, bands at 8 k-points, spin-polarised): 6.6 min on 16 vCPUs (Intel Xeon)."]}}